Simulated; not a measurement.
{"formula": "Fe3Rh", "space_group": "Fm-3m", "property": "relaxed structure and formation energy", "method": {"name": "r²SCAN", "program": "dft", "known_error": "On magnetic metals in our tests, it missed measured formation enthalpies by 0.08 eV per atom and volumes by 2% on average. Its competing phases and elements may have used any of our builds. Put on one zero, their energies agreed within 0.13 meV per atom in nine of ten, but about one magnetic run in fifty ended in another state."}, "notes": ["A learned potential took the relaxation's first steps, and DFT finished it. No distortion of lower symmetry was looked for, except any that an order of spins or orbitals brings, so the crystal may be unstable against one.", "The hull is built from a list of measured and predicted phases of these elements, in the same method. Most of those were relaxed by a learned potential and then loosely by DFT, which in a few left the potential's cell as it was.", "In our tests the cohesive energies of 22 transition metals missed by 0.4 eV per atom on average, and a compound carries its elements' errors in proportion.", "The states at the Fermi level are averaged over about 0.1 eV.", "A label such as Fe1 counts that element's sites, in the structure's order.", "The formation energy is relative to ferromagnetic bcc Fe and fcc Rh.", "The relaxed crystal is itself among the listed phases, one from the Materials Project.", "r²SCAN puts the magnetic metals Cr, Fe and Co too low in energy beside many of their compounds, so one that has been made can seem unstable, most of all where that element is among its competing phases. In our tests, the formation energies of CoSb, Co₂P, Zr₂Co, HfCo₂, FeGe, FeSi and Cr₃Si lay about 0.1 to 0.2 eV per atom above measured ones, but those of Pt's alloys with Cr or Fe (CrPt₃, FePt, FePt₃ and Fe₃Pt) lay about as far below.", "The calculation leaves out spin–orbit coupling, which is strong on Rh, and can change or remove the moments, and with them the order and any gap.", "r²SCAN can give a metal moments that are too large, or that the real one lacks, and can choose the wrong order."], "values": {"formation_energy_eV_per_atom": -0.141, "energy_above_hull_meV_per_atom": 23, "cohesive_energy_eV_per_atom": 5.0, "band_gap_eV": 0.0, "states_at_fermi_level_per_eV_per_atom": 0.28, "unenhanced_sommerfeld_coefficient_mJ_per_K2_per_mol_of_atoms": 0.67, "density_g_per_cm3": 8.92, "volume_Å3_per_atom": 12.59, "magnetic_order": "ferromagnetic", "kind_of_order_is_decided_in_this_method": true, "net_moment_μB_per_formula_unit": 9.58, "dimensions_of_bonding": 3, "is_polar": false, "nearest_neighbours_Å": {"Fe–Fe": 2.54, "Fe–Rh": 2.54}, "neighbours": {"Fe1": "8 Fe at 2.54 Å and 6 Rh at 2.93 Å", "Fe2": "4 Rh at 2.54 Å and 10 Fe (4 at 2.54 and 6 at 2.93 Å)", "Rh": "14 Fe (8 at 2.54 and 6 at 2.93 Å)"}, "lowest_mixture_of_other_formulas": [{"formula": "Fe5Rh", "space_group": "C2/m", "share_of_atoms": 0.5, "formation_energy_eV_per_atom": -0.109, "structure_is_from": "Alexandria"}, {"formula": "Fe2Rh", "space_group": "I4/mmm", "share_of_atoms": 0.5, "formation_energy_eV_per_atom": -0.193, "structure_is_from": "OQMD"}], "energy_above_that_mixture_meV_per_atom": 10}, "measured": ["Measured on Fe0.75Rh0.25 (alloy): saturation moment per atom 2.39 μB (0 K)."], "structure": {"cell": {"a": 5.862}, "sites": [["Fe", "4a", 0, 0, 0], ["Fe", "8c", 0.25, 0.25, 0.25], ["Rh", "4b", 0.5, 0.5, 0.5]], "relaxed_in": "r²SCAN", "before_relaxation": {"source": "a calculated one from the Open Quantum Materials Database", "space_group": "Fm-3m", "cell": {"a": 5.855}, "sites": [["Fe", "4a", 0, 0, 0], ["Fe", "8c", 0.25, 0.25, 0.25], ["Rh", "4b", 0.5, 0.5, 0.5]]}}, "notes_on_the_results": {"notes": ["The crystal lies 23 meV per atom above another structure of this formula, one from Alexandria in space group P4/mmm. That structure has a formation energy of −0.165 eV per atom and 12.6 Å³ per atom, and is listed with 4 atoms in its primitive cell. On its own mesh of k-points, that structure's gap is zero in r²SCAN.", "Its electrons could fill whole bands, but these overlap the next by at least 0.93 eV."]}, "run_times": {"relaxation_and_ground_state": ["The learned potential PET-OMat, first guess at the structure, which DFT may not use (4 atoms): 7 s on 4 vCPUs (AMD EPYC).", "r²SCAN single point, 11 runs: from 5 s (4 atoms, 1,024 k-points, light settings) to 28 s (8 atoms, 864 k-points, spin-polarised) on 4 vCPUs (Intel Xeon), summing to 2.4 min.", "r²SCAN single point (16 atoms, 256 k-points, spin-polarised, light settings): 13 s on 16 vCPUs (Intel Xeon).", "r²SCAN relaxation (4 atoms, 9×9×9 k-mesh, spin-polarised, 5 steps): 9 s on 4 vCPUs (Intel Xeon).", "r²SCAN relaxation, 3 runs (spin-polarised): from 9 s (4 atoms, 16×16×16 k-mesh, 5 steps) to 11 s (8 atoms, 392 k-points, 6 steps) on 16 vCPUs (Intel Xeon), summing to 31 s.", "r²SCAN single point with band energies (4 atoms, 16×16×16 k-mesh, bands at 145 k-points, spin-polarised): 17 s on 4 vCPUs (Intel Xeon).", "Together these used 23 vCPU-minutes."]}}